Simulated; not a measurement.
{"material": "amorphous Zr₂Al₂O₇", "defect": "Mn in place of Zr", "method": "These results are calculated by density functional theory, in the hybrid HSE06 unless a key names another functional. The film is modelled by 6 periodic cells, with no surface, which were chosen from 8 for a low energy and a wide gap. First the learned potential PET-MAD-S 1.6 quenched them from the melt at about 60 K/ps, with springs to keep hot anions from pairing. r²SCAN then aged each by keeping whichever of over 100 local disturbances lowered it, and r²SCAN+rVV10 relaxed it to zero stress. Plain r²SCAN then relaxed its atoms once more. Each site is a random Zr atom of a cell. The film only relaxes about the defect, and isn't melted or annealed with it, so an impurity that was there during growth may be bonded otherwise. Our plane-wave PAW DFT code relaxed each charge at fixed volume and spin, first in r²SCAN (500 eV) from distorted starts and from the neighbouring charges' structures, and then in HSE06 (450 eV) from the best of those, and at some sites also from the bond that two holes make in the cell with nothing added, at Γ. Spin–orbit coupling and zero-point motion are left out. Charged cells have Kumagai and Oba's correction, and vertical levels that of Gake et al., both in our own code, with the film's dielectric constants from perturbation theory in r²SCAN, at Γ in one to three of its cells. A carrier that is trapped away from the defect gets a point charge of its own, even in a neutral cell. Where such a neutral has one pair and no spin, the defect's point charge is shifted by the dipole of the ions' moves. With a distant carrier the correction is rough, and can be off by more than the error stated below.", "known_error": "In our tests, mostly on vacancies, H and main-group guests in oxides and nitrides, a site's thermodynamic level in HSE06 moved by 0.05 eV in VASP at the same structures (root mean square), by 0.2 in a cell four times as large, and by 0.2 with 60% more starts, which moved a mean of six sites by 0.1. Most hardly moved, and a few by 1 eV or more. Those starts moved HSE06's vertical levels by 0.4 eV, and formation energies in both HSE06 and r²SCAN by 0.2, apart from two sites in Si₃N₄. Where we compared them, HSE06's gaps of such cells lay from about 1.5 eV under measured ones (SiO₂ and AlN) to about 1 over (Nb₂O₅), so whether a level near an edge is in a real film's gap isn't settled.", "check_against_measurements": "In HSE06, eleven vertical levels in amorphous oxides were 0.9 eV from measured absorption, photoemission and detrapping energies (root mean square), which misses our bar of 0.6, though an absorption also has the attraction that these leave out. The error in a change was 1.2 eV, against 2.1 for predicting none. HSE06's thermodynamic levels in two silicate glasses failed against redox potentials in melts: under 80% of pairs were in order, and changes were worse than predicting none. A melt compensates each charge and these cells don't, and the errors follow the defect's charge, by about 1 eV for each unit.", "definitions": "A level is the Fermi level at which two relaxed charges are equal in energy, whatever barrier lies between them. A vertical level keeps the atoms of its first charge, and has no attraction between electron and hole. Each method's edges are its own highest filled and lowest empty levels of the same cell with nothing added. They can be tail states, and they and the film's own traps can lie on the miscoordinated atoms that a fast quench leaves. U is the level at which a charge gains an electron less that at which it loses one. It is given only at sites where every carrier is on or beside the defect, and the spin on the Mn changes in both steps with no bond between anions made or broken, so its mean needn't be the difference of the mean levels. A carrier counts as spread if under about half of it lies in a sphere of 15 atoms' volume. So small a cell can't hold a shallow, hydrogen-like state. A state with no unpaired electron is spin-restricted. Each method has its own state of each charge, which is the lowest that it found before any correction, except that one with a spread carrier has to be 0.7 eV lower to count, and one with a carrier trapped elsewhere 0.5 eV. Charges that weren't tried can be lower, as the film itself can trap further carriers. A bond is any contact within 0.45 Å of the covalent radii's sum that no third atom bridges at over 80°. But two cations, or two anions, that have two N or O neighbours in common count as bonded only if they share a filled orbital near the gap. Formation energies have the Fermi level at the method's own valence edge, and exchange atoms with δ-Mn and ω-Zr. They leave out what the glass itself gained, where undoing the defect shows a gain. If the Mn held all the change, its formal valence would be the charge plus 4.", "charges_tried": ["+1", "0", "−1", "−2"], "sites": 6, "levels": [{"charges": "+1/0", "above_valence_edge_in_hse06_ev": null, "below_conduction_edge_in_hse06_ev": null, "above_valence_edge_by_site_in_hse06_ev": [null, 0.76, null, 1.53, 1.07, 0.94], "above_valence_edge_where_all_carriers_are_on_or_beside_the_defect_in_hse06_ev": null, "above_valence_edge_in_r2scan_ev": null, "notes_on_hse06": ["At 2 of the 6 sites there is no value, as at charge +1 two holes may do better in the bond that they make in the cell with nothing added, which the search didn't settle.", "At 2 of the 6 sites the spin changes on the atoms beside the Mn, and hardly on the Mn itself.", "At 1 of the 6 sites a carrier lies mainly on the film's atoms beyond the defect's first neighbours at charge +1, in a trap that the film has anyway or that the defect made."]}, {"charges": "0/−1", "above_valence_edge_in_hse06_ev": {"mean": 1.45, "standard_deviation": 0.46, "sites": 6}, "below_conduction_edge_in_hse06_ev": {"mean": 3.82, "standard_deviation": 0.4, "sites": 6}, "above_valence_edge_by_site_in_hse06_ev": [1.27, 2.31, 1.43, 1.13, 1.05, 1.51], "above_valence_edge_in_r2scan_ev": {"mean": 1.27, "standard_deviation": 0.43, "sites": 6}}, {"charges": "−1/−2", "above_valence_edge_in_hse06_ev": {"mean": 2.92, "standard_deviation": 0.25, "sites": 6}, "below_conduction_edge_in_hse06_ev": {"mean": 2.35, "standard_deviation": 0.35, "sites": 6}, "above_valence_edge_by_site_in_hse06_ev": [2.84, 3.16, 2.57, 3.02, 3.19, 2.75], "above_valence_edge_in_r2scan_ev": {"mean": 2.51, "standard_deviation": 0.22, "sites": 6}}, {"charges": "+1/−1", "above_valence_edge_in_hse06_ev": null, "below_conduction_edge_in_hse06_ev": null, "above_valence_edge_by_site_in_hse06_ev": [null, 1.54, null, 1.33, 1.06, 1.22], "above_valence_edge_where_all_carriers_are_on_or_beside_the_defect_in_hse06_ev": null, "above_valence_edge_in_r2scan_ev": null, "notes_on_hse06": ["At 2 of the 6 sites there is no value, as at charge +1 two holes may do better in the bond that they make in the cell with nothing added, which the search didn't settle.", "At 1 of the 6 sites a carrier lies mainly on the film's atoms beyond the defect's first neighbours at charge +1, in a trap that the film has anyway or that the defect made."]}], "vertical_levels": [{"from_charge": "+1", "to_charge": "0", "above_valence_edge_in_hse06_ev": null, "below_conduction_edge_in_hse06_ev": null, "above_valence_edge_by_site_in_hse06_ev": [null, 2.57, null, 4.42, 2.82, null], "notes_on_hse06": ["At 3 of the 6 sites there is no value, as a carrier lay away from the defect, the orbital nearest the gap wasn't the defect's, the changed state wasn't found on it, a calculation failed, or a relaxed state is in doubt. Any mean leaves such sites out."]}, {"from_charge": "0", "to_charge": "+1", "above_valence_edge_in_hse06_ev": {"mean": -0.28, "sites": 1}, "below_conduction_edge_in_hse06_ev": {"mean": 5.25, "sites": 1}, "above_valence_edge_by_site_in_hse06_ev": [null, null, null, null, -0.28, null], "notes_on_hse06": ["At 5 of the 6 sites there is no value, as a carrier lay away from the defect, the orbital nearest the gap wasn't the defect's, the changed state wasn't found on it, a calculation failed, or a relaxed state is in doubt. Any mean leaves such sites out.", "At 1 of the 6 sites it lies within the valence band."]}, {"from_charge": "0", "to_charge": "−1", "above_valence_edge_in_hse06_ev": {"mean": 3.27, "standard_deviation": 0.29, "sites": 6}, "below_conduction_edge_in_hse06_ev": {"mean": 2.0, "standard_deviation": 0.29, "sites": 6}, "above_valence_edge_by_site_in_hse06_ev": [3.17, 3.85, 3.09, 3.13, 3.22, 3.17]}, {"from_charge": "−1", "to_charge": "0", "above_valence_edge_in_hse06_ev": {"mean": 0.18, "standard_deviation": 0.41, "sites": 5}, "below_conduction_edge_in_hse06_ev": {"mean": 5.04, "standard_deviation": 0.29, "sites": 5}, "above_valence_edge_by_site_in_hse06_ev": [null, 0.9, -0.01, -0.07, -0.07, 0.15], "notes_on_hse06": ["At 1 of the 6 sites there is no value, as a carrier lay away from the defect, the orbital nearest the gap wasn't the defect's, the changed state wasn't found on it, or a calculation failed. Any mean leaves such sites out.", "At 3 of the 6 sites it lies within the valence band."]}, {"from_charge": "−1", "to_charge": "−2", "above_valence_edge_in_hse06_ev": {"mean": 4.66, "standard_deviation": 0.27, "sites": 6}, "below_conduction_edge_in_hse06_ev": {"mean": 0.61, "standard_deviation": 0.32, "sites": 6}, "above_valence_edge_by_site_in_hse06_ev": [4.61, 5.07, 4.3, 4.66, 4.84, 4.49]}, {"from_charge": "−2", "to_charge": "−1", "above_valence_edge_in_hse06_ev": {"mean": 1.29, "standard_deviation": 0.29, "sites": 6}, "below_conduction_edge_in_hse06_ev": {"mean": 3.98, "standard_deviation": 0.39, "sites": 6}, "above_valence_edge_by_site_in_hse06_ev": [1.13, 1.62, 0.91, 1.45, 1.54, 1.07]}], "u_by_charge_in_hse06_ev": {"−1": {"mean": 1.47, "standard_deviation": 0.49, "sites": 6}}, "states_in_hse06": [{"charge": "+1", "sites_by_where_its_carriers_lie": null, "sites_where_it_is_the_lowest_of_the_charges_tried_somewhere_in_the_gap": 4, "sites_where_the_lowest_charge_is_unknown_as_one_has_no_energy": 2, "sites_by_unpaired_electrons": null, "sites_by_element_with_most_spin": null, "sites_with_a_new_bond_between_anions": null, "spin_on_the_added_Mn_where_the_state_has_unpaired_electrons": null, "bonds_of_the_added_Mn": null, "formation_energy_in_r2scan_ev": null}, {"charge": "0", "sites_by_where_its_carriers_lie": {"on or beside the defect": 6}, "sites_where_it_is_the_lowest_of_the_charges_tried_somewhere_in_the_gap": 2, "sites_where_the_lowest_charge_is_unknown_as_one_has_no_energy": 2, "sites_by_unpaired_electrons": {"3": 6}, "sites_by_element_with_most_spin": {"Mn": 6}, "spin_on_the_added_Mn_where_the_state_has_unpaired_electrons": {"mean": 2.92, "standard_deviation": 0.08, "sites": 6}, "bonds_of_the_added_Mn": {"O": {"mean_number": 5.5, "mean_length_angstrom": 1.91}}, "formation_energy_in_r2scan_ev": {"mean": 5.99, "standard_deviation": 0.54, "sites": 6}}, {"charge": "−1", "sites_by_where_its_carriers_lie": {"on or beside the defect": 6}, "sites_where_it_is_the_lowest_of_the_charges_tried_somewhere_in_the_gap": 4, "sites_where_the_lowest_charge_is_unknown_as_one_has_no_energy": 2, "sites_by_unpaired_electrons": {"4": 6}, "sites_by_element_with_most_spin": {"Mn": 6}, "spin_on_the_added_Mn_where_the_state_has_unpaired_electrons": {"mean": 3.76, "standard_deviation": 0.03, "sites": 6}, "bonds_of_the_added_Mn": {"O": {"mean_number": 5.3, "mean_length_angstrom": 2.01}}, "formation_energy_in_r2scan_ev": {"mean": 7.25, "standard_deviation": 0.58, "sites": 6}}, {"charge": "−2", "sites_by_where_its_carriers_lie": {"on or beside the defect": 6}, "sites_where_it_is_the_lowest_of_the_charges_tried_somewhere_in_the_gap": 4, "sites_where_the_lowest_charge_is_unknown_as_one_has_no_energy": 2, "sites_by_unpaired_electrons": {"5": 6}, "sites_by_element_with_most_spin": {"Mn": 6}, "spin_on_the_added_Mn_where_the_state_has_unpaired_electrons": {"mean": 4.62, "standard_deviation": 0.03, "sites": 6}, "bonds_of_the_added_Mn": {"O": {"mean_number": 5.5, "mean_length_angstrom": 2.18}}, "formation_energy_in_r2scan_ev": {"mean": 9.76, "standard_deviation": 0.57, "sites": 6}}], "film": {"cells": 6, "atoms_in_a_cell": {"Al": 20, "O": 70, "Zr": 20}, "atoms_of_all_its_cells_by_number_of_bonds_in_r2scan": {"Al": {"4": 47, "5": 56, "6": 17}, "O": {"2": 7, "3": 295, "4": 111, "5": 7}, "Zr": {"5": 6, "6": 38, "7": 58, "8": 18}}, "density_in_r2scan_rvv10_g_per_cm3": 4.6, "static_dielectric_constant_in_r2scan": 15.85, "electronic_dielectric_constant_in_r2scan": 3.96, "gap_in_hse06_ev": 5.27, "gap_in_r2scan_ev": 4.08, "cells_found_to_trap_one_hole_stably_with_nothing_added_in_hse06": "6 of 6", "level_of_that_hole_above_valence_edge_in_hse06_ev": {"mean": 0.92, "standard_deviation": 0.11, "sites": 6}, "cells_found_to_trap_one_electron_stably_with_nothing_added_in_hse06": "6 of 6", "level_of_that_electron_above_valence_edge_in_hse06_ev": {"mean": 4.69, "standard_deviation": 0.18, "sites": 6}}, "run_times": ["a batch of r²SCAN relaxations in our DFT code, 107 runs (110 atoms): 10 to 516 s each on 16 vCPUs (AMD EPYC, Intel Xeon).", "a batch of HSE06 relaxations in our DFT code, 36 runs (110 atoms): 34 to 556 s each on 16 vCPUs (AMD EPYC).", "a batch of HSE06 single points in our DFT code, 6 runs (110 atoms): 247 to 422 s each on 16 vCPUs (AMD EPYC).", "a further HSE06 relaxation in our DFT code, 4 runs (110 atoms): 157 to 698 s each on 16 vCPUs (Intel Xeon).", "a further r²SCAN relaxation in our DFT code, 2 runs (110 atoms): 22 to 64 s each on 16 vCPUs (Intel Xeon).", "a further HSE06 single point in our DFT code (110 atoms): 64 s on 16 vCPUs (Intel Xeon)."]}